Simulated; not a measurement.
{"formula": "C16H21ClNRu", "space_group": "P-1", "property": "orbital make-up of the electronic states", "method": {"name": "r²SCAN+rVV10, with Löwdin's projections of the states", "program": "our DFT code", "known_error": "In our tests on 61 crystals, our DFT code and VASP agreed within 0.05 eV on a centre and 1 point on a share nine times in ten, but another choice of orbitals often changes a share by 10 to 60% of itself, and typically moves a centre by 0.1 eV, or by 0.3 for an early metal's d and 0.7 for a metal's p."}, "notes": ["Our DFT code projects the states on free atoms' orbitals, made orthogonal by Löwdin's method, and our own script averages over energy, so counts and shares are approximate.", "A shell's centre is the mean energy of the middle 80% of its filled states, over all its element's atoms, and its marks are the means around their 10% and 90% points. Its count includes its share of the bonds, so a formally empty shell has one too.", "What a shell has below the lowest energy that is counted, as in the 2s bands of N, O and F, is left out, so its count can be short.", "Energies are from the valence-band top, and states are counted down to −12 eV. A shell may have gaps between its marks, so its centre is a mean and needn't be a level. Weight in a distant band can pull a mark far out, and the centre too.", "The shares of the highest filled and the lowest empty state are means over any states that are degenerate with them. Those within 0.3 eV can differ, since a flatter band nearby can outweigh that state.", "The rest of the states lies in shells that aren't named, such as most elements' outer s, or in no orbital, as between the atoms. Most metals' empty p shells aren't projected on, so their neighbours' counts and shares take in part of that weight."], "caution": "The crystal's structure or ground state is in some doubt; see the notes after the results.", "values": {"filled_shells": {"N 2p": {"electrons_per_atom": 3.9, "centre_eV": -6.41, "lower_mark_eV": -9.8, "upper_mark_eV": -2.9}, "H 1s": {"electrons_per_atom": 0.6, "centre_eV": -6.22, "lower_mark_eV": -9.1, "upper_mark_eV": -4.1}, "Ru 4d": {"electrons_per_atom": 6.7, "centre_eV": -2.11, "lower_mark_eV": -6.0, "upper_mark_eV": -0.3}, "C 2p": {"electrons_per_atom": 2.8, "centre_eV": -5.94, "lower_mark_eV": -9.2, "upper_mark_eV": -2.7}, "Cl 3p": {"electrons_per_atom": 5.6, "centre_eV": -2.73, "lower_mark_eV": -3.9, "upper_mark_eV": -1.4}}, "shares_within_0.3_eV_of_the_valence_band_top_percent": {"Ru 4d": 69, "C 2p": 13, "Cl 3p": 11, "N 2p": 2, "H 1s": 1, "the rest": 4}, "shares_within_0.3_eV_of_the_conduction_band_bottom_percent": {"Ru 4d": 50, "C 2p": 24, "N 2p": 21, "H 1s": 1, "Cl 3p": 1, "the rest": 2}, "shares_of_the_highest_filled_state_percent": {"Ru 4d": 68, "C 2p": 13, "Cl 3p": 11, "N 2p": 2, "H 1s": 1, "the rest": 4}, "shares_of_the_lowest_empty_state_percent": {"Ru 4d": 52, "C 2p": 23, "N 2p": 21, "H 1s": 1, "Cl 3p": 1, "the rest": 3}}, "structure": {"cell": {"a": 9.17, "b": 9.331, "c": 10.088, "alpha": 63.58, "beta": 81.84, "gamma": 68.63}, "sites": [["N", "2i", 0.0931, 0.4406, 0.1473], ["H", "2i", 0.0087, 0.6189, 0.341], ["H", "2i", 0.0499, 0.7599, 0.1629], ["H", "2i", 0.0286, 0.1498, 0.282], ["H", "2i", 0.0605, 0.049, 0.0872], ["H", "2i", 0.0914, 0.1597, 0.7269], ["H", "2i", 0.1225, 0.57, 0.5511], ["H", "2i", 0.1265, 0.5381, 0.1365], ["H", "2i", 0.148, 0.9097, 0.5203], ["H", "2i", 0.2406, 0.9593, 0.1851], ["H", "2i", 0.2282, 0.9221, 0.0299], ["H", "2i", 0.2601, 0.6369, 0.5918], ["H", "2i", 0.3243, 0.4771, 0.527], ["H", "2i", 0.2891, 0.4287, 0.3188], ["H", "2i", 0.3402, 0.9258, 0.656], ["H", "2i", 0.3922, 0.0903, 0.2297], ["H", "2i", 0.4115, 0.1879, 0.5549], ["H", "2i", 0.4515, 0.5652, 0.756], ["H", "2i", 0.4107, 0.6299, 0.237], ["H", "2i", 0.4469, 0.5928, 0.0765], ["H", "2i", 0.4514, 0.9872, 0.8711], ["H", "2i", 0.4834, 0.7904, 0.868], ["Ru", "2i", 0.1357, 0.4419, 0.9385], ["C", "2i", 0.0426, 0.2658, 0.7584], ["C", "2i", 0.1129, 0.1563, 0.3422], ["C", "2i", 0.1526, 0.3033, 0.2846], ["C", "2i", 0.1681, 0.2798, 0.8258], ["C", "2i", 0.181, 0.0225, 0.4752], ["C", "2i", 0.187, 0.017, 0.0753], ["C", "2i", 0.2393, 0.5263, 0.5977], ["C", "2i", 0.2283, 0.1703, 0.9742], ["C", "2i", 0.2547, 0.3952, 0.7538], ["C", "2i", 0.2588, 0.3141, 0.364], ["C", "2i", 0.2891, 0.0317, 0.5523], ["C", "2i", 0.3275, 0.1789, 0.4959], ["C", "2i", 0.3558, 0.2156, 0.9935], ["C", "2i", 0.373, 0.3514, 0.8591], ["C", "2i", 0.4579, 0.1285, 0.1286], ["C", "2i", 0.4977, 0.4284, 0.8244], ["Cl", "2i", 0.1879, 0.7072, 0.8906]], "relaxed_in": "r²SCAN+rVV10", "starting_structure": "a measured one from the Crystallography Open Database"}, "ground_state": {"method": "r²SCAN+rVV10", "program": "our DFT code", "energy_above_hull_meV_per_atom": 134, "magnetic_order": "none"}, "notes_on_the_results": {"notes": ["The remaining notes are on the crystal's structure and ground state.", "In our tests on crystals of molecules, so narrow a gap in r²SCAN+rVV10 was typically 25 to 40% narrower than HSE06's."]}, "run_times": {"this_property": ["Our DFT code, r²SCAN+rVV10 single point with density of states (80 atoms, 36 k-points, 294-point k-mesh for the density of states): 5.6 min on 16 vCPUs (Intel Xeon)."]}}